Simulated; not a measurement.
{"formula": "Sc3Zn2Ga3", "space_group": "Cmcm", "property": "a calculation that gave no result", "of": {"calculation": "magnetocrystalline anisotropy", "settings": {"functional": "r2SCAN", "self-consistent": false}}, "method": {"name": "magnetocrystalline anisotropy, for the crystal as relaxed in r²SCAN", "program": "dft"}, "caution": "The crystal's structure or ground state is in some doubt; see the notes after the results.", "structure": {"cell": {"a": 4.146, "b": 10.136, "c": 13.697}, "sites": [["Sc", "4c", 0, 0.1458, 0.25], ["Sc", "8f", 0, 0.4193, 0.1145], ["Zn", "8f", 0, 0.2872, 0.5991], ["Ga", "4c", 0, 0.8573, 0.25], ["Ga", "8f", 0, 0.1084, 0.043]], "relaxed_in": "r²SCAN", "starting_structure": "a calculated one from the Alexandria database"}, "ground_state": {"method": "r²SCAN", "program": "dft", "energy_above_hull_meV_per_atom": 48, "magnetic_order": "ferromagnetic", "kind_of_order_is_decided_in_this_method": false}, "notes_on_the_results": {"notes": ["The anisotropy is not settled, since the spins' response to spin–orbit coupling could not be solved.", "The remaining notes are on the crystal's structure and ground state.", "The magnetic order is undecided, since the lowest states are too close to rank with confidence. DFT often gives a metal weak moments that the real one lacks, so this one's may not be real."]}, "run_times": {"this_calculation": ["r²SCAN single point with force-theorem magnetic anisotropy, stopped by an error (16 atoms, 180 k-points, spin-polarised): 75 s on 16 vCPUs (AMD EPYC)."]}}